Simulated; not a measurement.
{"formula": "Rb2SrI3Br", "space_group": "Immm", "property": "orbital make-up of the electronic states", "method": {"name": "r²SCAN+rVV10, with Löwdin's projections of the states", "program": "our DFT code", "known_error": "In our tests on 61 crystals, our DFT code and VASP agreed within 0.05 eV on a centre and 1 point on a share nine times in ten, but another choice of orbitals often changes a share by 10 to 60% of itself, and typically moves a centre by 0.1 eV, or by 0.3 for an early metal's d and 0.7 for a metal's p."}, "notes": ["Our DFT code projects the states on free atoms' orbitals, made orthogonal by Löwdin's method, and our own script averages over energy, so counts and shares are approximate.", "A shell's centre is the mean energy of the middle 80% of its filled states, over all its element's atoms, and its marks are the means around their 10% and 90% points. Its count includes its share of the bonds, so a formally empty shell has one too.", "Energies are from the valence-band top, and states are counted down to −17 eV. A shell may have gaps between its marks, so its centre is a mean and needn't be a level. Weight in a distant band can pull a mark far out, and the centre too.", "The shares of the highest filled and the lowest empty state are means over any states that are degenerate with them. Those within 0.3 eV can differ, since a flatter band nearby can outweigh that state.", "The empty d shell of Sr is projected on for the shares, and not for the counts.", "The d shell of Sr is wide enough to take in part of the neighbours' states, so its weight in the filled states can be too high.", "These states are calculated without spin–orbit coupling, which would split Br 4p, I 5p and Rb 4p.", "The remaining notes are on the crystal's structure and ground state.", "The gap of a halide in r²SCAN+rVV10 is typically 25 to 35% too narrow, by our tests.", "With spin–orbit coupling a gap in r²SCAN+rVV10 is usually too narrow, so it needn't be nearer the real one than the gap without."], "caution": "Some of these results are doubtful; see the notes after them.", "structure": {"cell": {"a": 5.835, "b": 6.262, "c": 18.646}, "sites": [["Rb", "4i", 0, 0, 0.3633], ["Sr", "2a", 0, 0, 0], ["I", "2d", 0.5, 0, 0.5], ["I", "4i", 0, 0, 0.1727], ["Br", "2b", 0, 0.5, 0.5]], "relaxed_in": "r²SCAN+rVV10", "starting_structure": "a calculated one from the Alexandria database"}, "values": {"filled_shells": {"Rb 4p": {"electrons_per_atom": 6.0, "centre_eV": -10.06, "lower_mark_eV": -10.2, "upper_mark_eV": -10.0}, "I 5p": {"electrons_per_atom": 5.8, "centre_eV": -0.78, "lower_mark_eV": -1.9, "upper_mark_eV": -0.2}, "Br 4p": {"electrons_per_atom": 5.8, "centre_eV": -1.81, "lower_mark_eV": -2.5, "upper_mark_eV": -1.0}}, "shares_within_0.3_eV_of_the_valence_band_top_percent": {"I 5p": 94, "Br 4p": 4, "Sr 4d": 1, "the rest": 1}, "shares_within_0.3_eV_of_the_conduction_band_bottom_percent": {"I 5p": 2, "Sr 4d": 1, "the rest": 97}, "shares_of_the_highest_filled_state_percent": {"I 5p": 94, "Br 4p": 5, "Sr 4d": 1}, "shares_of_the_lowest_empty_state_percent": {"the rest": 100}}, "ground_state": {"method": "r²SCAN+rVV10", "program": "our DFT code", "energy_above_hull_meV_per_atom": 77, "magnetic_order": "none"}, "notes_on_the_results": {"notes": ["The highest energy at which Rb 4p holds most of the states is −9.96 eV, and the next band begins 7.00 eV above that.", "The rest of the states lies in shells that aren't named, such as most elements' outer s, or in no orbital, as between the atoms. At the conduction-band bottom it is so large that the named shells are a poor description. Most metals' empty p shells aren't projected on, so their neighbours' counts and shares take in part of that weight."]}, "run_times": {"this_property": ["Our DFT code, r²SCAN+rVV10 single point with density of states, 2 runs (7 atoms, 5×5×5 k-mesh, 10×10×10 k-mesh for the density of states): 30 to 36 s each on 16 vCPUs (Intel Xeon).", "Of these, the runs added for the analysis of the shells (methods run: r²SCAN+rVV10) used 8.0 vCPU-minutes.", "Of these, the runs added for the analysis of the band edges (methods run: r²SCAN+rVV10) used 9.6 vCPU-minutes.", "A calculation may also rest on runs that weren't added for it."]}}